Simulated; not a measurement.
{"material": "amorphous SiO₂/largely crystalline HfO₂ with an oxide layer of 75% Dy and 25% Ti", "family": "dipole layers between amorphous silica and largely crystalline hafnia", "design": {"dopant": "Dy", "codopant": "Ti", "share": 25}, "added_cations_1e14_per_cm2": {"Dy": 5.44, "Ti": 1.81}, "method": "Learned potentials made this structure. NEP89 quenched the two films, and PET-MAD relaxed them, and then, with every mass set to 25 u, melted the middle of the stack at 5000 K, held it at 3200 K for 4.5 ps, cooled it to 1400 K in 9 ps and then to 100 K, and relaxed it. r²SCAN in our DFT code at 500 eV (PAW, Γ point, dipole correction) then relaxed it for up to 12 steps, towards 0.12 eV/Å. Atoms tagged 0 stayed where the potentials put them, and those tagged 2 moved as one body. The undoped stacks' and crystalline oxides' values were calculated beforehand in our DFT code, with the same PAW files. A threshold shift is the vacuum step of a blank, which is the same stack with a layer of HfO₂, less this stack's. The learned potential is poor for open 4f shells, so it melted Y in place of Dy, and only the DFT relaxation tells the two apart. There Dy is trivalent, with its 4f electrons held in the core, so their levels are left out of the gap.", "check_against_measurements": "This method missed its check: for six elements, differences between mean shifts were 0.32 V off, where 0.25 was allowed and predicting no change gives 0.44. That supports a large change's direction, and not its size. The other quantities are unchecked. Measured with Dy alone, in other stacks: about −0.25 V from a 1 nm cap, of which an unknown share reached the interface (Van Elshocht et al., Journal of Vacuum Science and Technology B 27, 209, 2009). Measured with Ti alone, in other stacks: about +0.25 V for 1 nm of its oxide (Maeng et al., Applied Physics Letters 96, 082905, 2010).", "limits": "There is no silicon channel, gate metal or fixed charge, and the layer was put at the interface by hand. The potentials have no explicit long-range electrostatics. PET-MAD's energies favour large dipoles more than r²SCAN's do, so it probably exaggerates differences between layers. The slab's free faces can set its gap. The melt's height is fixed by an assumed volume for each oxide, which the added thickness mostly repeats.", "note": "This is one small glass. Its step scatters from glass to glass by 0.6 to 1.2 V, depending on the layer, so only the mean of many is a prediction. A state's shares are as our DFT code divides it among the atoms, and another division would give other shares.", "caution": "Some of these results are doubtful; see the notes after them.", "zero_of_the_shifts": "The blank only adds HfO₂ to HfO₂, which should shift nothing, yet its vacuum step lies 0.26 ± 0.05 V from that of the stack with no layer, for an unknown cause. So the zero of these shifts is unsure by about that much, and those from the blank were mostly more negative than the measured ones. This layer's mean shift is negative from the blank and positive from the stack with no layer, so the calculation doesn't show which way it moves a threshold.", "threshold_shift_of_all_cells_V": {"mean": -0.188, "standard_error": 0.069, "cells": 127, "mean_from_the_stack_with_no_layer": 0.077}, "r2SCAN": {"vacuum_step_hafnia_less_silica_eV": -1.25, "slab_gap_eV": 3.936, "highest_filled_state_shares": {"Si": 0.0, "O": 0.94, "Hf": 0.04, "Ti": 0.0, "Dy": 0.02}, "lowest_empty_state_shares": {"Si": 0.01, "O": 0.23, "Hf": 0.05, "Ti": 0.69, "Dy": 0.02}, "threshold_shift_V": -0.223, "largest_force_left_eV_per_angstrom": 0.043, "dopants": {"Dy": {"effective_coordination_number": 5.23, "oxygen_bond_angstrom": 2.256, "share_of_its_oxygens_on_Si": 0.4, "share_of_its_oxygens_on_Hf": 0.6}, "Ti": {"effective_coordination_number": 4.34, "oxygen_bond_angstrom": 1.853, "share_of_its_oxygens_on_Si": 0.33, "share_of_its_oxygens_on_Hf": 0.44}}, "Si_O_Si_bridges": 42, "oxygens_on_one_Si": 12, "O_O_bonds": 0}, "structure_from_the_learned_potentials": {"cell_angstrom": [10.5, 10.5, 29.0], "elements": "Si Si O O O O O Si O O Si O O O Si O O O Si O O Si Si O O O O Si O O O O Si O Si O Si O Si O O O O O Si O Si Si Si O O Si Si O O O O O O Si O O O O O Si O Si Si O Si O O O O Hf O Hf Hf Hf O O O O O O Hf Hf Hf O O O Hf Hf Hf O O O O O Hf O O O O Hf Hf O O Hf O Hf O O O Hf Hf O O O Hf Hf O O Hf O Hf Hf O Hf O Hf O O O O O O O O O O O O Ti O O Dy O O Dy O O Dy O Ti O O Dy O O Dy O O Dy", "tags": "000111010100000011001001000110110001111011011111100000000101101100010110222122122112112112122112112122221111222212121212121111222122111111112222111111111111111111111", "positions_angstrom": [[7.484, 8.54, 6.082], [7.099, 0.85, 6.071], [1.597, 6.34, 5.74], [8.553, 10.256, 11.569], [9.976, 4.306, 14.569], [0.16, 8.871, 10.981], [4.735, 9.194, 8.749], [1.486, 7.934, 10.951], [6.748, 2.186, 5.204], [9.955, 2.369, 11.379], [2.865, 2.581, 6.207], [6.34, 3.605, 7.315], [8.898, 7.745, 6.129], [1.711, 3.65, 5.77], [1.023, 4.974, 6.381], [5.766, 0.5, 6.97], [0.916, 3.232, 16.429], [5.198, 4.987, 11.93], [5.43, 6.338, 5.846], [4.28, 2.982, 5.567], [4.024, 1.36, 10.072], [6.027, 9.98, 8.221], [9.657, 0.68, 7.901], [6.118, 2.695, 10.797], [5.428, 6.012, 7.461], [2.886, 7.628, 7.697], [1.308, 4.886, 7.983], [0.988, 3.786, 14.896], [1.257, 6.489, 10.263], [9.919, 5.189, 6.19], [6.5, 0.424, 9.442], [4.752, 5.155, 14.549], [6.574, 5.019, 8.097], [10.076, 2.051, 8.695], [5.82, 3.424, 5.774], [1.693, 2.726, 10.059], [5.586, 1.176, 10.561], [1.332, 2.612, 13.854], [3.549, 4.838, 15.601], [6.456, 7.503, 5.416], [2.092, 8.919, 15.518], [10.132, 4.51, 9.786], [7.07, 8.876, 7.63], [8.439, 6.626, 13.928], [5.392, 4.119, 10.568], [6.448, 5.018, 9.707], [5.45, 4.228, 13.416], [7.211, 10.193, 12.582], [9.153, 9.2, 10.424], [3.097, 2.569, 7.806], [2.08, 8.963, 5.61], [1.762, 10.338, 6.441], [2.645, 7.499, 6.092], [8.332, 1.097, 7.09], [2.472, 10.2, 7.885], [7.482, 9.965, 5.27], [10.321, 6.966, 8.14], [2.62, 8.716, 10.111], [4.007, 6.961, 5.403], [0.476, 5.732, 9.09], [6.943, 8.675, 13.046], [2.395, 1.121, 5.686], [9.356, 9.999, 9.006], [4.002, 3.948, 9.795], [0.201, 0.15, 6.77], [9.241, 6.435, 7.019], [7.943, 5.784, 7.71], [0.052, 2.904, 10.013], [3.154, 8.936, 8.618], [8.268, 7.863, 10.529], [3.149, 2.608, 9.412], [5.884, 4.93, 5.118], [5.582, 4.238, 21.866], [5.584, 7.738, 21.859], [8.11, 0.744, 22.06], [0.276, 7.917, 19.702], [8.107, 7.742, 22.057], [4.325, 0.738, 23.443], [5.031, 1.051, 19.65], [9.575, 4.24, 23.455], [2.855, 7.735, 22.05], [4.391, 5.91, 19.775], [4.195, 2.846, 18.998], [0.335, 0.751, 21.862], [6.579, 4.479, 18.075], [1.599, 6.162, 20.257], [4.327, 4.236, 23.448], [8.082, 5.695, 18.383], [0.507, 10.184, 16.293], [5.615, 2.49, 23.823], [1.974, 4.471, 18.406], [0.331, 4.238, 21.872], [9.576, 7.741, 23.444], [8.557, 8.026, 15.433], [0.462, 4.483, 19.726], [3.176, 2.484, 23.878], [9.593, 8.862, 17.087], [9.656, 6.258, 19.577], [0.367, 9.492, 23.806], [5.532, 0.34, 17.935], [1.744, 9.488, 22.339], [0.333, 7.737, 21.861], [2.859, 0.741, 22.052], [3.177, 9.486, 23.864], [9.646, 9.653, 19.575], [0.88, 0.572, 19.765], [5.548, 4.213, 19.689], [7.219, 9.261, 16.169], [8.426, 5.996, 23.876], [9.579, 0.742, 23.446], [5.586, 0.748, 21.864], [1.74, 2.488, 22.352], [1.604, 0.007, 13.315], [5.615, 9.489, 23.81], [7.054, 4.563, 13.428], [6.992, 5.99, 22.348], [2.493, 2.501, 17.705], [8.107, 4.241, 22.069], [2.336, 0.87, 16.34], [3.177, 5.991, 23.874], [5.728, 7.621, 19.718], [6.994, 9.492, 22.347], [1.272, 2.551, 20.142], [10.153, 8.933, 14.485], [7.95, 9.631, 18.278], [6.465, 2.417, 20.213], [4.324, 7.735, 23.438], [1.739, 5.985, 22.351], [8.428, 9.491, 23.875], [2.898, 6.433, 18.499], [0.366, 5.993, 23.822], [6.991, 2.492, 22.354], [7.242, 7.617, 18.366], [8.034, 0.945, 17.587], [6.585, 9.53, 20.084], [4.232, 8.143, 18.519], [6.908, 5.893, 20.237], [1.471, 7.8, 18.144], [1.679, 9.359, 20.321], [2.934, 0.699, 18.919], [8.428, 2.49, 23.882], [5.615, 5.989, 23.815], [0.367, 2.488, 23.825], [2.856, 4.237, 22.066], [1.404, 8.821, 13.85], [3.613, 3.26, 16.124], [3.669, 5.924, 16.759], [9.364, 2.516, 16.975], [5.835, 0.287, 11.886], [9.968, 1.009, 15.364], [3.265, 1.484, 14.304], [1.936, 7.704, 12.484], [4.879, 2.75, 13.486], [10.08, 1.173, 13.127], [7.721, 3.289, 15.696], [8.273, 4.823, 14.87], [8.438, 6.11, 16.38], [9.388, 3.993, 18.595], [3.802, 9.76, 16.978], [2.101, 4.975, 14.835], [4.736, 0.199, 15.238], [7.307, 6.777, 12.132], [0.374, 1.016, 17.93], [7.737, 0.68, 13.749], [6.686, 0.922, 15.716]]}, "structure_after_r2SCAN": {"cell_angstrom": [10.5, 10.5, 29.0], "elements": "Si Si O O O O O Si O O Si O O O Si O O O Si O O Si Si O O O O Si O O O O Si O Si O Si O Si O O O O O Si O Si Si Si O O Si Si O O O O O O Si O O O O O Si O Si Si O Si O O O O Hf O Hf Hf Hf O O O O O O Hf Hf Hf O O O Hf Hf Hf O O O O O Hf O O O O Hf Hf O O Hf O Hf O O O Hf Hf O O O Hf Hf O O Hf O Hf Hf O Hf O Hf O O O O O O O O O O O O Ti O O Dy O O Dy O O Dy O Ti O O Dy O O Dy O O Dy", "tags": "000111010100000011001001000110110001111011011111100000000101101100010110222122122112112112122112112122221111222212121212121111222122111111112222111111111111111111111", "positions_angstrom": [[7.484, 8.54, 6.082], [7.099, 0.85, 6.071], [1.597, 6.34, 5.74], [8.587, 10.37, 11.541], [10.054, 4.681, 14.484], [0.155, 8.908, 10.979], [4.735, 9.194, 8.749], [1.481, 7.968, 10.97], [6.748, 2.186, 5.204], [9.903, 2.467, 11.336], [2.865, 2.581, 6.207], [6.34, 3.605, 7.315], [8.898, 7.745, 6.129], [1.711, 3.65, 5.77], [1.023, 4.974, 6.381], [5.766, 0.5, 6.97], [0.99, 3.588, 16.255], [5.097, 4.904, 11.947], [5.43, 6.338, 5.846], [4.28, 2.982, 5.567], [4.024, 1.363, 10.07], [6.027, 9.98, 8.221], [9.657, 0.68, 7.901], [6.118, 2.695, 10.8], [5.428, 6.012, 7.461], [2.886, 7.628, 7.697], [1.308, 4.886, 7.983], [1.052, 4.096, 14.711], [1.241, 6.518, 10.287], [9.919, 5.189, 6.19], [6.505, 0.424, 9.436], [4.855, 5.422, 14.504], [6.574, 5.019, 8.097], [10.076, 2.051, 8.695], [5.82, 3.424, 5.774], [1.687, 2.736, 10.056], [5.59, 1.186, 10.541], [1.348, 2.891, 13.688], [3.586, 5.154, 15.494], [6.456, 7.503, 5.416], [2.048, 9.25, 15.459], [10.127, 4.54, 9.752], [7.07, 8.876, 7.63], [8.661, 6.964, 13.72], [5.384, 4.115, 10.57], [6.433, 5.011, 9.704], [5.594, 4.422, 13.462], [7.297, 10.414, 12.593], [9.163, 9.279, 10.427], [3.097, 2.569, 7.806], [2.08, 8.963, 5.61], [1.762, 10.338, 6.441], [2.645, 7.499, 6.092], [8.332, 1.097, 7.09], [2.472, 10.2, 7.885], [7.482, 9.965, 5.27], [10.321, 6.966, 8.14], [2.62, 8.723, 10.108], [4.007, 6.961, 5.403], [0.489, 5.752, 9.091], [7.132, 8.939, 13.262], [2.395, 1.121, 5.686], [9.365, 10.009, 8.992], [4.005, 3.946, 9.774], [0.201, 0.15, 6.77], [9.241, 6.435, 7.019], [7.943, 5.784, 7.71], [0.044, 2.944, 9.982], [3.154, 8.936, 8.618], [8.212, 7.994, 10.505], [3.142, 2.614, 9.407], [5.884, 4.93, 5.118], [5.445, 4.665, 21.716], [5.448, 8.166, 21.709], [7.973, 1.172, 21.91], [0.153, 8.347, 19.542], [7.97, 8.17, 21.907], [4.189, 1.165, 23.293], [5.006, 1.425, 19.52], [9.438, 4.668, 23.305], [2.719, 8.162, 21.9], [4.296, 6.305, 19.604], [4.153, 3.243, 18.853], [0.198, 1.178, 21.712], [6.499, 4.912, 17.911], [1.487, 6.59, 20.094], [4.19, 4.663, 23.299], [7.984, 6.145, 18.188], [0.495, 10.54, 16.218], [5.479, 2.917, 23.673], [1.888, 4.863, 18.274], [0.194, 4.666, 21.722], [9.439, 8.169, 23.294], [8.466, 8.52, 15.146], [0.359, 4.907, 19.558], [3.039, 2.911, 23.728], [9.471, 9.294, 16.822], [9.546, 6.684, 19.406], [0.23, 9.92, 23.656], [5.572, 0.712, 17.796], [1.607, 9.916, 22.189], [0.196, 8.164, 21.711], [2.723, 1.168, 21.903], [3.04, 9.913, 23.714], [9.559, 10.094, 19.32], [0.79, 0.99, 19.624], [5.472, 4.623, 19.529], [7.127, 9.712, 16.002], [8.289, 6.424, 23.727], [9.442, 1.169, 23.296], [5.449, 1.176, 21.714], [1.603, 2.916, 22.202], [1.772, 0.268, 13.177], [5.478, 9.916, 23.661], [7.121, 4.999, 13.304], [6.855, 6.418, 22.198], [2.462, 2.879, 17.603], [7.97, 4.669, 21.919], [2.364, 1.226, 16.213], [3.04, 6.418, 23.724], [5.631, 8.036, 19.57], [6.857, 9.92, 22.197], [1.17, 2.969, 20.0], [10.168, 9.403, 14.245], [7.784, 10.097, 18.001], [6.401, 2.835, 20.075], [4.187, 8.163, 23.288], [1.602, 6.413, 22.201], [8.291, 9.919, 23.725], [2.796, 6.834, 18.344], [0.229, 6.42, 23.673], [6.855, 2.919, 22.204], [7.137, 8.063, 18.218], [8.017, 1.404, 17.302], [6.423, 9.98, 19.942], [4.132, 8.523, 18.375], [6.817, 6.32, 20.076], [1.351, 8.209, 17.984], [1.558, 9.77, 20.171], [2.931, 1.076, 18.805], [8.291, 2.918, 23.732], [5.478, 6.417, 23.665], [0.231, 2.915, 23.676], [2.719, 4.664, 21.916], [1.448, 9.118, 13.765], [3.648, 3.6, 16.057], [3.583, 6.291, 16.61], [9.385, 2.95, 16.748], [5.865, 0.315, 11.883], [10.046, 1.384, 15.245], [3.285, 1.79, 14.241], [1.948, 7.845, 12.507], [5.27, 2.893, 13.791], [10.187, 1.301, 13.063], [7.734, 3.761, 15.526], [8.373, 5.282, 14.754], [8.327, 6.62, 16.177], [9.337, 4.452, 18.352], [3.807, 10.139, 16.86], [2.216, 5.23, 14.595], [4.719, 0.467, 15.097], [7.292, 7.033, 12.15], [0.397, 1.461, 17.772], [7.808, 0.994, 13.66], [6.592, 1.462, 15.484]]}, "notes_on_the_results": {"known_limit": "Where our DFT code holds a lanthanide's 4f shell in the core, it uses pslibrary's PAW files with an added f projector. That projector was set by agreement with VASP, so a repeat in VASP isn't wholly independent. "}, "run_times": ["melt and quench of 2 cells with the learned potential PET-MAD, 64 runs (165 atoms): 1,990 to 5,839 s each on 4 vCPUs (AMD EPYC, Intel Xeon).", "r²SCAN relaxation in our DFT code, 128 runs (165 atoms): 114 to 1,464 s each on 16 vCPUs (AMD EPYC, Intel Xeon).", "HSE06 single point in our DFT code, 4 runs (165 atoms): 517 to 882 s each on 16 vCPUs (AMD EPYC)."]}